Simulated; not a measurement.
{"formula": "FeRhPt3", "space_group": "Cmcm", "property": "relaxed structure and formation energy", "method": {"name": "r²SCAN", "program": "our DFT code", "known_error": "On magnetic metals in our tests, it missed measured formation enthalpies by 0.08 eV per atom and volumes by 2% on average. Its competing phases and elements may have used any of our builds. Put on one zero, their energies agreed within 0.13 meV per atom in nine of ten, but about one magnetic run in fifty ended in another state."}, "notes": ["A learned potential took the relaxation's first steps, and DFT finished it. No distortion of lower symmetry was looked for, except any that an order of spins or orbitals brings, so the crystal may be unstable against one.", "The values with spin–orbit coupling rest on a further run, with no atom moved and the spins started along c. All the others leave it out. In our tests on six compounds, our DFT code and VASP differed by 0.01 eV per atom on average in the coupling's effect on the formation energy.", "The hull is built from a list of measured and predicted phases of these elements, in the same method. Most of those were relaxed by a learned potential and then loosely by DFT, which in a few left the potential's cell as it was.", "In our tests the cohesive energies of 22 transition metals missed by 0.4 eV per atom on average, and a compound carries its elements' errors in proportion.", "The states at the Fermi level are averaged over about 0.1 eV.", "A label such as Pt1 counts that element's sites, in the structure's order.", "The formation energy is relative to ferromagnetic bcc Fe, fcc Rh and fcc Pt.", "Our list of phases has no other structure of this formula, so none was compared.", "r²SCAN puts the magnetic metals Cr, Fe and Co too low in energy beside many of their compounds, so one that has been made can seem unstable, most of all where that element is among its competing phases. In our tests, the formation energies of CoSb, Co₂P, Zr₂Co, HfCo₂, FeGe, FeSi and Cr₃Si lay about 0.1 to 0.2 eV per atom above measured ones, but those of Pt's alloys with Cr or Fe (CrPt₃, FePt, FePt₃ and Fe₃Pt) lay about as far below.", "The magnetic orders were compared without spin–orbit coupling, which is strong on Rh, and can change which is lowest.", "r²SCAN can give a metal moments that are too large, or that the real one lacks, and can choose the wrong order."], "values": {"formation_energy_eV_per_atom": -0.227, "energy_above_hull_meV_per_atom": 11, "cohesive_energy_eV_per_atom": 5.66, "band_gap_eV": 0.0, "states_at_fermi_level_per_eV_per_atom": 0.68, "unenhanced_sommerfeld_coefficient_mJ_per_K2_per_mol_of_atoms": 1.59, "density_g_per_cm3": 17.0, "volume_Å3_per_atom": 14.53, "magnetic_order": "ferromagnetic", "kind_of_order_is_decided_in_this_method": true, "net_moment_μB_per_formula_unit": 5.36, "formation_energy_with_spin_orbit_eV_per_atom": -0.216, "band_gap_with_spin_orbit_eV": 0.0, "states_at_fermi_level_with_spin_orbit_per_eV_per_atom": 0.73, "dimensions_of_bonding": 3, "is_polar": false, "nearest_neighbours_Å": {"Fe–Pt": 2.68, "Rh–Pt": 2.7, "Pt–Pt": 2.73}, "neighbours": {"Fe": "8 Pt at 2.68 to 2.75 Å and 4 Rh at 2.73 Å [cuboctahedron]", "Rh": "8 Pt at 2.70 to 2.74 Å and 4 Fe at 2.73 Å [cuboctahedron]", "Pt1": "2 Rh at 2.71 Å, 2 Fe at 2.71 Å and 8 Pt (4 at 2.73, 2 at 2.82 and 2 at 2.85 Å) [cuboctahedron]", "Pt2": "4 Pt at 2.73 Å, 4 Fe (2 at 2.73 and 2 at 2.75 Å) and 4 Rh (2 at 2.73 and 2 at 2.74 Å) [cuboctahedron]", "Pt3": "2 Fe at 2.68 Å, 2 Rh at 2.70 Å and 8 Pt (4 at 2.73, 2 at 2.85 and 2 at 2.87 Å) [cuboctahedron]"}, "shortest_distances_of_other_pairs_Å": {"Fe–Fe": 3.85, "Rh–Rh": 3.85}, "lowest_mixture_of_other_formulas": [{"formula": "FePt3", "space_group": "Pm-3m", "share_of_atoms": 0.8, "formation_energy_eV_per_atom": -0.297, "structure_is_from": "the Materials Project"}, {"formula": "Rh", "share_of_atoms": 0.2}], "energy_above_that_mixture_meV_per_atom": 11}, "structure": {"cell": {"a": 3.871, "b": 19.517, "c": 3.847}, "sites": [["Fe", "4c", 0, 0.1502, 0.25], ["Rh", "4c", 0, 0.3492, 0.25], ["Pt", "4c", 0, 0.5529, 0.25], ["Pt", "4c", 0, 0.7504, 0.25], ["Pt", "4c", 0, 0.9454, 0.25]], "relaxed_in": "r²SCAN", "before_relaxation": {"source": "a calculated one from the Alexandria database", "space_group": "Cmcm", "cell": {"a": 3.896, "b": 19.61, "c": 3.876}, "sites": [["Fe", "4c", 0, 0.1511, 0.25], ["Rh", "4c", 0, 0.3497, 0.25], ["Pt", "4c", 0, 0.5525, 0.25], ["Pt", "4c", 0, 0.7508, 0.25], ["Pt", "4c", 0, 0.9449, 0.25]]}}, "run_times": {"relaxation_and_ground_state": ["The learned potential PET-OMat, first guess at the structure, which DFT may not use (10 atoms): 9 s on 4 vCPUs (AMD EPYC).", "Our DFT code, r²SCAN single point, 7 runs (10 atoms): from 13 s (60 k-points, spin-polarised) to 36 s (280 k-points, spin-polarised, light settings) on 4 vCPUs (AMD EPYC), summing to 3.2 min.", "Our DFT code, r²SCAN single point, 10 runs (spin-polarised): from 13 s (10 atoms, 480 k-points, light settings) to 1.8 min (40 atoms, 120 k-points, light settings) on 16 vCPUs (AMD EPYC), summing to 5.5 min.", "Our DFT code, r²SCAN relaxation, 5 runs (spin-polarised): from 23 s (20 atoms, 128 k-points, 4 steps) to 63 s (20 atoms, 147 k-points, 5 steps) on 16 vCPUs (AMD EPYC), summing to 3.1 min.", "Our DFT code, r²SCAN single point with band energies (10 atoms, 640 k-points, bands at 270 k-points, spin-polarised): 42 s on 16 vCPUs (AMD EPYC).", "Our DFT code, r²SCAN single point with density of states (10 atoms, 160 k-points, 1,280-point k-mesh for the density of states, spin-polarised): 18 s on 16 vCPUs (AMD EPYC).", "Our DFT code, r²SCAN+SOC single point with density of states (10 atoms, 160 k-points, 1,280-point k-mesh for the density of states): 56 s on 16 vCPUs (AMD EPYC).", "Together these used 3.0 vCPU-hours."]}}